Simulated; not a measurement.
{"material": "amorphous SiO₂/largely crystalline HfO₂ with an oxide layer of 75% Nb and 25% Ba", "family": "dipole layers between amorphous silica and largely crystalline hafnia", "design": {"dopant": "Nb", "codopant": "Ba", "share": 25}, "added_cations_1e14_per_cm2": {"Ba": 1.81, "Nb": 5.44}, "method": "Learned potentials made this structure. NEP89 quenched the two films, and PET-MAD relaxed them, and then, with every mass set to 25 u, melted the middle of the stack at 5000 K, held it at 3200 K for 4.5 ps, cooled it to 1400 K in 9 ps and then to 100 K, and relaxed it. r²SCAN at 500 eV (PAW, Γ point, dipole correction) then relaxed it for up to 12 steps, towards 0.12 eV/Å. Atoms tagged 0 stayed where the potentials put them, and those tagged 2 moved as one body. The undoped stacks' and crystalline oxides' values were calculated beforehand in the DFT code, with the same PAW files. A threshold shift is the vacuum step of a blank, which is the same stack with a layer of HfO₂, less this stack's.", "check_against_measurements": "This method missed its check: for six elements, differences between mean shifts were 0.32 V off, where 0.25 was allowed and predicting no change gives 0.44. That supports a large change's direction, and not its size. The other quantities are unchecked. No measured shift was compared for Ba. No measured shift was compared for Nb.", "limits": "There is no silicon channel, gate metal or fixed charge, and the layer was put at the interface by hand. The potentials have no explicit long-range electrostatics. PET-MAD's energies favour large dipoles more than r²SCAN's do, so it probably exaggerates differences between layers. The slab's free faces can set its gap. The melt's height is fixed by an assumed volume for each oxide, which the added thickness mostly repeats.", "note": "This is one small glass. Its step scatters from glass to glass by 0.6 to 1.2 V, depending on the layer, so only the mean of many is a prediction. A state's shares are as the DFT code divides it among the atoms, and another division would give other shares.", "zero_of_the_shifts": "The blank only adds HfO₂ to HfO₂, which should shift nothing, yet its vacuum step lies 0.26 ± 0.05 V from that of the stack with no layer, for an unknown cause. So the zero of these shifts is unsure by about that much, and those from the blank were mostly more negative than the measured ones.", "threshold_shift_of_all_cells_V": {"mean": -0.672, "standard_error": 0.066, "cells": 127, "mean_from_the_stack_with_no_layer": -0.406}, "r2SCAN": {"vacuum_step_hafnia_less_silica_eV": -1.339, "slab_gap_eV": 3.662, "highest_filled_state_shares": {"Si": 0.0, "O": 0.95, "Hf": 0.04, "Nb": 0.0, "Ba": 0.0}, "lowest_empty_state_shares": {"Si": 0.01, "O": 0.32, "Hf": 0.03, "Nb": 0.64, "Ba": 0.0}, "threshold_shift_V": -0.573, "largest_force_left_eV_per_angstrom": 0.055, "dopants": {"Ba": {"effective_coordination_number": 6.92, "oxygen_bond_angstrom": 2.794, "share_of_its_oxygens_on_Si": 0.4, "share_of_its_oxygens_on_Hf": 0.73}, "Nb": {"effective_coordination_number": 4.86, "oxygen_bond_angstrom": 1.937, "share_of_its_oxygens_on_Si": 0.37, "share_of_its_oxygens_on_Hf": 0.59}}, "Si_O_Si_bridges": 41, "oxygens_on_one_Si": 14, "O_O_bonds": 0}, "structure_from_the_learned_potentials": {"cell_angstrom": [10.5, 10.5, 30.0], "elements": "Si Si O O O O Si Si O Si Si Si O O Si O O O O O Si Si Si O Si Si O O Si Si O Si O O O O O Si Si O O O O O O O O O O O Si O Si O O O Si O O O Si O O O O O O O O Si Si O O O O O O O O Hf Hf O Hf Hf O O Hf O O Hf Hf O O O Hf O O O O O O O Hf O O Hf Hf Hf Hf O O Hf Hf O O O Hf Hf O O O O O O Hf O O Hf Hf O O O O Hf O O Hf O O O Hf O Hf O Nb O Nb O O O O O O Nb Ba O O O O Ba Nb O O Nb O Nb O O O", "tags": "0101000101110111110101010110000011101111000110111011010110100001100110101222221122222221122112121212111111122221122122211121221212122111112211111111111111111111111111111", "positions_angstrom": [[0.085, 1.847, 6.471], [1.063, 8.149, 9.494], [5.733, 1.923, 9.134], [0.666, 8.193, 15.604], [9.48, 2.924, 5.84], [9.494, 8.159, 6.411], [8.336, 3.964, 6.467], [2.616, 9.524, 11.836], [6.788, 7.422, 6.182], [4.018, 6.115, 15.867], [6.71, 2.34, 10.325], [6.375, 0.233, 12.481], [6.843, 3.628, 5.892], [5.771, 6.583, 11.466], [5.16, 8.073, 11.249], [2.878, 5.051, 16.362], [6.81, 4.864, 13.009], [10.463, 7.268, 12.752], [8.656, 5.58, 6.363], [5.679, 1.457, 17.165], [0.212, 9.227, 6.762], [10.389, 5.933, 13.712], [4.4, 2.756, 8.739], [10.076, 4.708, 12.67], [8.275, 7.118, 6.843], [8.814, 7.165, 9.962], [1.482, 8.995, 10.802], [4.267, 8.167, 5.4], [3.259, 9.254, 6.15], [3.869, 7.798, 8.518], [1.657, 8.867, 6.039], [5.261, 3.991, 6.154], [9.852, 2.137, 12.341], [8.178, 5.893, 10.742], [2.144, 9.572, 13.406], [4.216, 2.88, 5.528], [6.058, 9.316, 11.753], [9.389, 0.767, 12.981], [6.824, 5.328, 11.428], [3.658, 3.074, 10.118], [1.594, 2.156, 5.922], [10.28, 0.24, 6.275], [2.362, 7.375, 8.946], [4.925, 8.148, 9.664], [1.607, 3.224, 11.882], [8.092, 7.309, 8.464], [8.215, 1.881, 9.85], [3.718, 8.32, 11.935], [5.8, 0.362, 13.958], [3.715, 9.208, 7.721], [0.002, 3.469, 11.722], [8.71, 8.368, 11.088], [5.203, 6.975, 6.079], [6.576, 3.945, 10.603], [8.313, 3.641, 8.048], [0.764, 2.03, 17.879], [9.49, 8.547, 12.531], [0.012, 2.103, 8.073], [10.415, 7.02, 9.715], [4.516, 6.73, 7.519], [3.172, 1.799, 6.199], [5.078, 5.465, 5.454], [3.427, 1.845, 7.81], [9.188, 6.204, 14.837], [10.093, 3.578, 10.15], [3.462, 0.288, 5.643], [4.916, 3.97, 7.766], [7.956, 0.372, 12.438], [5.974, 1.578, 11.602], [9.313, 2.744, 8.941], [5.374, 4.412, 13.692], [0.502, 9.185, 8.381], [3.53, 0.893, 18.965], [4.391, 4.159, 22.787], [1.915, 2.404, 24.545], [4.724, 5.908, 24.599], [9.974, 2.401, 24.599], [1.915, 5.906, 24.546], [9.329, 9.783, 16.947], [9.334, 6.03, 19.265], [3.281, 9.405, 23.072], [7.164, 9.407, 24.543], [5.869, 7.654, 24.173], [0.617, 4.151, 24.174], [4.391, 0.656, 22.788], [1.863, 7.656, 22.586], [0.616, 7.652, 24.173], [10.271, 9.987, 12.535], [5.0, 6.296, 17.132], [0.62, 0.652, 24.175], [8.532, 9.404, 23.072], [0.718, 2.623, 15.386], [8.151, 5.859, 20.928], [9.644, 0.653, 22.787], [4.69, 1.479, 15.196], [7.114, 7.652, 22.586], [3.865, 10.127, 15.757], [1.915, 9.404, 24.545], [2.985, 9.382, 20.988], [7.165, 5.907, 24.546], [8.332, 2.561, 20.899], [6.097, 9.613, 20.1], [6.828, 4.068, 20.343], [3.461, 2.479, 16.651], [5.927, 2.128, 19.993], [1.987, 7.769, 20.24], [1.83, 3.906, 20.521], [3.28, 5.908, 23.072], [5.866, 0.655, 24.174], [4.723, 9.405, 24.599], [7.161, 2.404, 24.544], [1.236, 6.461, 16.57], [9.488, 9.198, 19.168], [9.974, 5.902, 24.597], [1.864, 4.155, 22.589], [3.389, 1.881, 13.749], [8.53, 2.402, 23.073], [8.531, 5.903, 23.072], [4.721, 2.408, 24.6], [2.287, 6.933, 18.392], [3.122, 2.404, 21.037], [7.334, 7.725, 16.284], [9.641, 4.151, 22.788], [0.652, 2.115, 20.421], [3.281, 2.407, 23.072], [7.113, 0.654, 22.588], [8.191, 4.276, 18.816], [5.866, 4.156, 24.175], [9.601, 2.64, 19.161], [7.111, 4.156, 22.589], [0.001, 7.451, 20.097], [1.864, 0.657, 22.587], [9.642, 7.654, 22.785], [6.493, 7.617, 20.527], [5.614, 5.665, 20.56], [2.782, 5.857, 20.794], [7.238, 0.625, 20.52], [5.487, 4.109, 18.589], [4.392, 7.657, 22.785], [9.974, 9.402, 24.599], [2.117, 0.652, 20.396], [4.672, 7.615, 19.519], [4.181, 5.739, 18.981], [8.536, 9.424, 20.978], [3.284, 2.453, 11.939], [8.912, 2.3, 17.121], [10.058, 1.082, 16.302], [3.125, 7.494, 15.718], [4.834, 5.709, 14.54], [7.885, 7.672, 19.071], [9.311, 0.932, 14.6], [8.791, 0.666, 19.181], [0.46, 4.703, 17.267], [2.25, 9.314, 15.22], [7.527, 4.574, 16.248], [2.93, 3.881, 18.823], [0.911, 9.717, 19.473], [0.032, 4.498, 19.863], [8.634, 8.638, 13.941], [5.437, 9.069, 17.529], [8.977, 8.033, 15.748], [1.288, 0.151, 16.036], [1.17, 5.7, 14.621], [4.587, 2.32, 18.388], [5.707, 3.261, 14.786], [1.674, 3.322, 16.746], [3.095, 0.523, 11.438], [9.815, 7.044, 17.45], [4.355, 3.972, 12.537]]}, "structure_after_r2SCAN": {"cell_angstrom": [10.5, 10.5, 30.0], "elements": "Si Si O O O O Si Si O Si Si Si O O Si O O O O O Si Si Si O Si Si O O Si Si O Si O O O O O Si Si O O O O O O O O O O O Si O Si O O O Si O O O Si O O O O O O O O Si Si O O O O O O O O Hf Hf O Hf Hf O O Hf O O Hf Hf O O O Hf O O O O O O O Hf O O Hf Hf Hf Hf O O Hf Hf O O O Hf Hf O O O O O O Hf O O Hf Hf O O O O Hf O O Hf O O O Hf O Hf O Nb O Nb O O O O O O Nb Ba O O O O Ba Nb O O Nb O Nb O O O", "tags": "0101000101110111110101010110000011101111000110111011010110100001100110101222221122222221122112121212111111122221122122211121221212122111112211111111111111111111111111111", "positions_angstrom": [[0.085, 1.847, 6.471], [1.049, 8.124, 9.471], [5.733, 1.923, 9.134], [0.703, 8.044, 15.502], [9.48, 2.924, 5.84], [9.494, 8.159, 6.411], [8.336, 3.964, 6.467], [2.625, 9.452, 11.793], [6.788, 7.422, 6.182], [4.028, 5.942, 15.806], [6.727, 2.302, 10.314], [6.416, 0.152, 12.419], [6.843, 3.628, 5.892], [5.766, 6.511, 11.453], [5.157, 7.998, 11.23], [2.886, 4.87, 16.269], [6.837, 4.793, 12.991], [10.507, 7.213, 12.693], [8.656, 5.58, 6.363], [5.679, 1.223, 17.082], [0.212, 9.227, 6.762], [10.489, 5.87, 13.64], [4.4, 2.756, 8.739], [10.114, 4.659, 12.619], [8.275, 7.118, 6.843], [8.827, 7.128, 9.937], [1.456, 8.95, 10.793], [4.267, 8.167, 5.4], [3.259, 9.254, 6.15], [3.869, 7.798, 8.518], [1.657, 8.867, 6.039], [5.261, 3.991, 6.154], [9.781, 2.107, 12.289], [8.19, 5.868, 10.733], [2.151, 9.506, 13.355], [4.216, 2.88, 5.528], [6.051, 9.233, 11.738], [9.384, 0.703, 12.898], [6.845, 5.282, 11.416], [3.646, 3.059, 10.11], [1.594, 2.156, 5.922], [10.28, 0.24, 6.275], [2.362, 7.375, 8.946], [4.944, 8.115, 9.649], [1.593, 3.08, 11.876], [8.092, 7.309, 8.464], [8.228, 1.853, 9.827], [3.704, 8.23, 11.892], [5.913, 0.278, 13.922], [3.715, 9.208, 7.721], [0.011, 3.406, 11.694], [8.748, 8.338, 11.046], [5.203, 6.975, 6.079], [6.605, 3.902, 10.595], [8.313, 3.641, 8.048], [0.769, 1.842, 17.756], [9.533, 8.492, 12.48], [0.012, 2.103, 8.073], [10.423, 6.971, 9.669], [4.516, 6.73, 7.519], [3.172, 1.799, 6.199], [5.078, 5.465, 5.454], [3.427, 1.845, 7.81], [9.337, 6.093, 14.826], [10.099, 3.575, 10.134], [3.462, 0.288, 5.643], [4.916, 3.97, 7.766], [7.994, 0.251, 12.299], [5.997, 1.514, 11.58], [9.313, 2.744, 8.941], [5.394, 4.303, 13.642], [0.502, 9.185, 8.381], [3.518, 0.539, 18.792], [4.428, 3.795, 22.654], [1.951, 2.04, 24.412], [4.76, 5.545, 24.466], [10.01, 2.037, 24.466], [1.952, 5.542, 24.412], [9.347, 9.6, 16.793], [9.393, 5.704, 19.144], [3.318, 9.042, 22.939], [7.2, 9.043, 24.41], [5.905, 7.291, 24.04], [0.654, 3.787, 24.041], [4.428, 0.293, 22.655], [1.9, 7.292, 22.453], [0.653, 7.288, 24.04], [10.304, 9.936, 12.507], [5.046, 6.017, 17.052], [0.656, 0.288, 24.042], [8.568, 9.04, 22.938], [0.745, 2.469, 15.298], [8.228, 5.499, 20.811], [9.68, 0.289, 22.654], [4.737, 1.337, 15.129], [7.15, 7.288, 22.453], [3.921, 9.969, 15.629], [1.951, 9.04, 24.412], [3.016, 9.042, 20.863], [7.202, 5.543, 24.413], [8.356, 2.215, 20.776], [6.136, 9.289, 19.938], [6.859, 3.751, 20.232], [3.468, 2.284, 16.56], [5.966, 1.786, 19.866], [1.996, 7.431, 20.156], [1.848, 3.547, 20.4], [3.317, 5.544, 22.939], [5.903, 0.291, 24.041], [4.76, 9.041, 24.466], [7.198, 2.04, 24.41], [1.249, 6.318, 16.478], [9.537, 8.82, 18.988], [10.011, 5.538, 24.464], [1.9, 3.791, 22.456], [3.432, 1.755, 13.69], [8.567, 2.038, 22.94], [8.568, 5.539, 22.938], [4.758, 2.044, 24.467], [2.325, 6.639, 18.307], [3.17, 2.05, 20.879], [7.381, 7.501, 16.194], [9.678, 3.787, 22.655], [0.686, 1.754, 20.29], [3.318, 2.043, 22.938], [7.15, 0.29, 22.454], [8.206, 3.979, 18.702], [5.903, 3.792, 24.042], [9.604, 2.318, 19.07], [7.148, 3.792, 22.456], [0.031, 7.09, 20.044], [1.9, 0.293, 22.454], [9.679, 7.29, 22.652], [6.545, 7.301, 20.407], [5.668, 5.361, 20.473], [2.82, 5.499, 20.675], [7.294, 0.27, 20.382], [5.481, 3.807, 18.533], [4.429, 7.293, 22.652], [10.01, 9.038, 24.465], [2.144, 0.29, 20.257], [4.706, 7.303, 19.43], [4.212, 5.448, 18.902], [8.555, 9.045, 20.832], [3.291, 2.354, 11.902], [8.903, 2.062, 17.049], [10.089, 0.93, 16.191], [3.177, 7.354, 15.728], [4.824, 5.608, 14.45], [7.904, 7.286, 18.945], [9.277, 0.835, 14.513], [8.847, 0.312, 19.058], [0.437, 4.566, 17.149], [2.284, 9.175, 15.154], [7.542, 4.462, 16.162], [2.918, 3.572, 18.684], [0.946, 9.346, 19.334], [0.063, 4.139, 19.736], [8.645, 8.527, 13.867], [5.389, 8.794, 17.431], [9.003, 7.928, 15.66], [1.324, -0.012, 15.996], [1.304, 5.619, 14.492], [4.574, 2.027, 18.33], [5.723, 3.158, 14.743], [1.702, 3.165, 16.672], [3.136, 0.433, 11.374], [9.913, 7.021, 17.463], [4.381, 3.86, 12.492]]}, "run_times": ["melt and quench of 2 cells with the learned potential PET-MAD, 64 runs (169 atoms): 2,236 to 5,344 s each on 4 vCPUs (AMD EPYC, Intel Xeon).", "r²SCAN relaxation, 127 runs (169 atoms): 127 to 1,087 s each on 16 vCPUs (AMD EPYC, Intel Xeon).", "HSE06 single point, 4 runs (169 atoms): 777 to 958 s each on 16 vCPUs (Intel Xeon)."]}